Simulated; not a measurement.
{"formula": "Tl2SrCrCl6", "space_group": "P-1", "property": "magnetic ordering temperature, exchange couplings and magnons", "method": {"name": "r²SCAN+U+rVV10 (U = 1 eV on Cr) fit to collinear orders' energies, with a classical Monte Carlo", "program": "The DFT code and UppASD 6.0.2", "known_error": "On oxides and fluorides with a U it was mostly too low, and came within a quarter of the measured ordering temperature for 7 of 9 in our first test but only 1 of 11 in a second, where it gave 0.1 to 2 times the measured one, and it was far too high for a ferromagnetic iodide."}, "notes": ["These values belong to the calculated collinear order, which may well not be the real one, and another order would have others.", "The couplings are from the energies of collinear orders, with the relaxed crystal held. 18 runs were made, in cells of up to 40 atoms. The k-meshes have 12 to 24 points.", "The Curie–Weiss temperature is much rougher than an ordering temperature, and can have the wrong sign where couplings compete.", "With the same couplings, quantum spins S would have mean-field and Curie–Weiss temperatures (S + 1)/S times as large as these classical ones.", "With a U the couplings and magnons may still be too strong. Classical spins order too low, which can hide that in the temperature.", "The values leave out spin–orbit coupling.", "The remaining notes are on the crystal's structure and ground state.", "In our tests on five chlorides and bromides, the gap in r²SCAN with a U was up to 1.5 eV too narrow.", "r²SCAN+U+rVV10 can choose the wrong magnetic order, or give one to a crystal that really has none."], "caution": "Some of these results are doubtful; see the notes after them.", "structure": {"cell": {"a": 7.102, "b": 7.12, "c": 7.392, "alpha": 118.49, "beta": 116.92, "gamma": 90.33}, "sites": [["Tl", "2i", 0.2702, 0.7372, 0.5003], ["Sr", "1a", 0, 0, 0], ["Cr", "1e", 0.5, 0.5, 0], ["Cl", "2i", 0.1826, 0.3252, 0.9611], ["Cl", "2i", 0.2827, 0.2909, 0.5041], ["Cl", "2i", 0.3506, 0.8053, 0.0144]], "relaxed_in": "r²SCAN+U+rVV10 (U = 1 eV on Cr)", "starting_structure": "a calculated one from the Alexandria database"}, "values": {"curie_temperature_K": null}, "ground_state": {"method": "r²SCAN+U+rVV10", "program": "dft", "energy_above_hull_meV_per_atom": 52, "magnetic_order": "ferromagnetic", "kind_of_order_is_decided_in_this_method": false}, "notes_on_the_results": {"notes": ["The fit is too poor for any of the figures below to be given as a value. Such a misfit comes from couplings of more than two spins, from orbitals that are filled differently in different orders, or from longer couplings than could be fitted.", "They are fitted to E = −Σ J e·e over pairs of unit vectors, so a positive J favours parallel spins. There are 6 couplings, out to 7.6 Å, which take in those of longer bonds. Of the couplings, 4 are too small to tell from none, and taken as none. The fit misses the energies by 0.04 meV per spin, where those energies span 0.26 meV per spin. The spins are Cr 4.0 μB, by the orders' net moments.", "The chief couplings in meV, each with the first atom's number of such neighbours: Cr–Cr +0.03 (2 at 7.10 Å), −0.07 (2 at 7.39 Å).", "All of one atom's couplings add up to: Cr −0.08 meV.", "Cooled in UppASD, the model ends in a spiral or canted state, 0.15 meV per spin below this order. In that state the Cr–Cr pairs at 7.39 Å that are parallel in this order have a mean cosine of −1.00.", "In a classical Monte Carlo (UppASD) the cooled state orders at 0.33 K, against 0.84 K in mean field. That state isn't the collinear order that was calculated. In one direction its order has next to no stiffness, since its layers or chains are hardly coupled or since couplings cancel, and a lone layer or chain of such spins never quite orders. So the Monte Carlo's figure is only an estimate: the temperature at which the order spreads across the finite sample that was simulated, or across one of its layers. Whether and where the real crystal orders would depend on its anisotropy and on quantum fluctuations, which are left out. The Curie–Weiss temperature is −0.32 K for these classical spins.", "The remaining notes are on the crystal's structure and ground state.", "The magnetic order is undecided, since the lowest states are too close to rank with confidence. The spins lie 7.1 Å or more apart and hardly couple, so they would be paramagnetic at all but the lowest temperatures."]}, "run_times": {"this_property": ["r²SCAN+U+rVV10 single point, 18 runs (spin-polarised): from 5 s (20 atoms, 18 k-points) to 13 s (40 atoms, 12 k-points) on 16 vCPUs (AMD EPYC), summing to 2.5 min.", "UppASD, classical Heisenberg Monte Carlo temperature scan with the model's ground state (1 spin and 2 couplings per cell, supercells of some thousands of spins): 38 s on 16 vCPUs (AMD EPYC).", "Together these used 50 vCPU-minutes."]}}